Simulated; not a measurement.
{"formula": "Li4CrW3O12", "space_group": "P1", "property": "electric field gradients and quadrupole couplings", "method": {"name": "r²SCAN+U (U = 1 eV on Cr and 3 eV on W)", "program": "dft", "known_error": "In our tests on 74 crystals, none a known magnet or with a U, 83 quadrupole couplings lay typically 10% from the measured ones, but small ones can be far off, and in four salts with nearly degenerate d orbitals Fe's Mössbauer splittings were mostly 1.6 to 3 times too large."}, "notes": ["The gradients are for atoms at rest. Vzz is the tensor's principal value of largest size. A coupling is the size of eQVzz/h, for the isotope's tabulated quadrupole moment Q (Stone, IAEA, INDC(NDS)-0833, 2021). A site's number counts its element's sites in the structure's order.", "Spin–orbit coupling is left out, which can move the gradients at and beside W. In our tests it moved some heavy elements' by next to nothing, and Bi's in Bi₂Se₃ by over half.", "We haven't compared a gradient at W1, W2 and W3 with measurement, so the known error doesn't cover it.", "The gradients are those of the magnetic state, whose order, uneven filling of the orbitals or slight distortion can give a site a gradient or an asymmetry that the structure's symmetry forbids. Where it makes a site's atoms differ, the largest is given. An NQR line leaves out the hyperfine field of that order, which would split it.", "The remaining notes are on the crystal's structure and ground state.", "The gap in r²SCAN+U may be too narrow, but a U on Mo or W can also open a gap in a crystal that is really a metal.", "The magnetic orders were compared without spin–orbit coupling, which is strong on W, and can change which is lowest.", "r²SCAN+U can choose the wrong magnetic order, or give one to a crystal that really has none."], "caution": "Some of these results are doubtful; see the notes after them.", "structure": {"cell": {"a": 5.05, "b": 5.383, "c": 7.423, "alpha": 94.54, "beta": 90.29, "gamma": 90.03}, "sites": [["Li", "1a", 0, 0, 0], ["Li", "1a", 0.004, 0.106, 0.4177], ["Li", "1a", 0.4893, 0.4645, 0.0068], ["Li", "1a", 0.5122, 0.4678, 0.481], ["Cr", "1a", 0.5026, 0.0542, 0.1987], ["W", "1a", -0.0092, 0.5546, 0.7229], ["W", "1a", 0.0128, 0.5638, 0.2233], ["W", "1a", 0.4998, 0.0462, 0.6989], ["O", "1a", 0.1323, 0.5558, 0.4557], ["O", "1a", 0.1781, 0.8592, 0.762], ["O", "1a", 0.1914, 0.2624, 0.1413], ["O", "1a", 0.298, 0.7454, 0.1364], ["O", "1a", 0.3015, 0.3733, 0.7626], ["O", "1a", 0.3882, 0.0716, 0.4578], ["O", "1a", 0.6154, 0.0669, 0.9398], ["O", "1a", 0.6925, 0.7317, 0.6353], ["O", "1a", 0.7047, 0.369, 0.2567], ["O", "1a", 0.8178, 0.2559, 0.6306], ["O", "1a", 0.8198, 0.8625, 0.2517], ["O", "1a", 0.867, 0.5598, 0.9515]], "relaxed_in": "r²SCAN+U (U = 1 eV on Cr and 3 eV on W)", "starting_structure": "a calculated one from the Alexandria database"}, "values": {"sites": {"Li1": {"Vzz_1e21_V_per_m2": 0.128, "asymmetry": 0.79, "Vzz_axis": "at 72° to its shortest bond (to O)", "isotope": "7Li", "quadrupole_coupling_size_MHz": 0.123, "highest_NQR_line_MHz": 0.068}, "Li2": {"Vzz_1e21_V_per_m2": 0.23, "asymmetry": 0.15, "Vzz_axis": "at 76° to its shortest bond (to O)", "isotope": "7Li", "quadrupole_coupling_size_MHz": 0.221, "highest_NQR_line_MHz": 0.111}, "Li3": {"Vzz_1e21_V_per_m2": 0.078, "asymmetry": 0.91, "Vzz_axis": "at 81° to its shortest bond (to O)", "isotope": "7Li", "quadrupole_coupling_size_MHz": 0.075, "highest_NQR_line_MHz": 0.043}, "Li4": {"Vzz_1e21_V_per_m2": 0.134, "asymmetry": 0.56, "Vzz_axis": "at 70° to its shortest bond (to O)", "isotope": "7Li", "quadrupole_coupling_size_MHz": 0.13, "highest_NQR_line_MHz": 0.068}, "Cr": {"Vzz_1e21_V_per_m2": 1.43, "asymmetry": 0.31, "isotope": "53Cr", "quadrupole_coupling_size_MHz": 5.19, "highest_NQR_line_MHz": 2.64}, "W1": {"Vzz_1e21_V_per_m2": 24.4, "asymmetry": 0.1}, "W2": {"Vzz_1e21_V_per_m2": 34.0, "asymmetry": 0.3}, "W3": {"Vzz_1e21_V_per_m2": -19.3, "asymmetry": 0.4}, "O1": {"Vzz_1e21_V_per_m2": 3.94, "asymmetry": 0.09, "isotope": "17O", "quadrupole_coupling_size_MHz": 2.44, "highest_NQR_line_MHz": 0.73}, "O2": {"Vzz_1e21_V_per_m2": 4.25, "asymmetry": 0.68, "isotope": "17O", "quadrupole_coupling_size_MHz": 2.63, "highest_NQR_line_MHz": 0.734}, "O3": {"Vzz_1e21_V_per_m2": 5.26, "asymmetry": 0.14, "isotope": "17O", "quadrupole_coupling_size_MHz": 3.26, "highest_NQR_line_MHz": 0.973}, "O4": {"Vzz_1e21_V_per_m2": 4.97, "asymmetry": 0.31, "isotope": "17O", "quadrupole_coupling_size_MHz": 3.07, "highest_NQR_line_MHz": 0.906}, "O5": {"Vzz_1e21_V_per_m2": 3.95, "asymmetry": 0.6, "isotope": "17O", "quadrupole_coupling_size_MHz": 2.44, "highest_NQR_line_MHz": 0.69}, "O6": {"Vzz_1e21_V_per_m2": 3.53, "asymmetry": 0.45, "isotope": "17O", "quadrupole_coupling_size_MHz": 2.18, "highest_NQR_line_MHz": 0.632}, "O7": {"Vzz_1e21_V_per_m2": 3.32, "asymmetry": 0.56, "isotope": "17O", "quadrupole_coupling_size_MHz": 2.06, "highest_NQR_line_MHz": 0.585}, "O8": {"Vzz_1e21_V_per_m2": 4.92, "asymmetry": 0.14, "isotope": "17O", "quadrupole_coupling_size_MHz": 3.04, "highest_NQR_line_MHz": 0.909}, "O9": {"Vzz_1e21_V_per_m2": 3.77, "asymmetry": 0.73, "isotope": "17O", "quadrupole_coupling_size_MHz": 2.33, "highest_NQR_line_MHz": 0.645}, "O10": {"Vzz_1e21_V_per_m2": 5.29, "asymmetry": 0.03, "isotope": "17O", "quadrupole_coupling_size_MHz": 3.27, "highest_NQR_line_MHz": 0.982}, "O11": {"Vzz_1e21_V_per_m2": 3.49, "asymmetry": 0.95, "isotope": "17O", "quadrupole_coupling_size_MHz": 2.16, "highest_NQR_line_MHz": 0.577}, "O12": {"Vzz_1e21_V_per_m2": 3.22, "asymmetry": 0.36, "isotope": "17O", "quadrupole_coupling_size_MHz": 1.99, "highest_NQR_line_MHz": 0.584}}}, "ground_state": {"method": "r²SCAN+U", "program": "dft", "energy_above_hull_meV_per_atom": 35, "magnetic_order": "antiferromagnetic"}, "notes_on_the_results": {"notes": ["Where the asymmetry is near 1, Vzz's sign and axis say little.", "The remaining notes are on the crystal's structure and ground state.", "Learned potentials relaxed some other structures of this formula and put them higher, and DFT didn't calculate them, so one may still be lower.", "The electrons with a U may settle in several states, and this is the lowest that a search found in this cell."]}, "run_times": {"this_property": ["r²SCAN+U single point with electric field gradients (40 atoms, 100 k-points, spin-polarised): 1.7 min on 16 vCPUs (Intel Xeon)."]}}